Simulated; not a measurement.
{"formula": "La5CoRh", "space_group": "P2_1/m", "property": "a calculation that gave no result", "of": {"calculation": "the spins' linear response", "settings": {"transition": "Curie", "functional": "r2SCAN"}}, "method": {"name": "the spins' linear response, for the crystal as relaxed in r²SCAN", "program": "dft"}, "notes": ["The remaining notes are on the crystal's structure and ground state.", "r²SCAN puts the magnetic metals Cr, Fe and Co too low in energy beside many of their compounds, so one that has been made can seem unstable, most of all where that element is among its competing phases."], "caution": "The crystal's structure or ground state is in some doubt; see the notes after the results.", "structure": {"cell": {"a": 7.493, "b": 3.965, "c": 14.995, "beta": 93.25}, "sites": [["La", "2e", 0.0784, 0.25, 0.211], ["La", "2e", 0.1214, 0.25, 0.6039], ["La", "2e", 0.4199, 0.25, 0.7984], ["La", "2e", 0.6353, 0.25, 0.5901], ["La", "2e", 0.7858, 0.25, 0.0131], ["Co", "2e", 0.0784, 0.25, 0.8745], ["Rh", "2e", 0.619, 0.25, 0.3736]], "relaxed_in": "r²SCAN", "starting_structure": "a calculated one from the Alexandria database"}, "ground_state": {"method": "r²SCAN", "program": "dft", "energy_above_hull_meV_per_atom": 62, "magnetic_order": "ferromagnetic", "kind_of_order_is_decided_in_this_method": false}, "notes_on_the_results": {"notes": ["The calculation in r²SCAN gave no ordering temperature. The response couldn't be completed, as happens where a moment dies on the finer mesh or the state is unstable, so there are no values.", "The remaining notes are on the crystal's structure and ground state.", "The magnetic order is undecided, since a rougher run with opposed spins, which are slight within the atomic spheres, ended near or below parallel spins and wasn't followed up. DFT often gives a metal weak moments that the real one lacks, so this one's may not be real."]}, "run_times": {"this_calculation": ["r²SCAN single point (14 atoms, 36 k-points, spin-polarised, light settings): 84 s on 4 vCPUs (Intel Xeon).", "r²SCAN single point with exchange couplings, stopped by an error (14 atoms, 273 k-points, spin-polarised): 3.6 min on 32 vCPUs (Intel Xeon).", "Together these used 2.0 vCPU-hours."]}}